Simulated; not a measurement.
{"formula": "Tl2MnF5·H2O", "space_group": "Cmcm", "property": "band gap", "method": {"name": "HSE06, without phonons or spin–orbit coupling, but for the values that name the coupling", "program": "dft", "known_error": "In our tests on 44 magnetic insulators of 3d metals, HSE06 missed the measured gap, mostly an edge of absorption, by 0.7 eV on average, and was usually too wide."}, "notes": ["Excitations within a partly filled d shell can absorb light far below this gap.", "That is with the moments along c, and is only an estimate, since a magnet's band edges may be other states in the two methods.", "Coordinates of k are in the reciprocal axes of the conventional cell.", "The remaining notes are on the crystal's structure and ground state.", "r²SCAN+U+rVV10 can choose the wrong magnetic order, or give one to a crystal that really has none."], "values": {"band_gap_eV": 3.38, "gap_type": "direct", "valence_top_at": "zone-boundary point k = (1, 0, 0)", "conduction_bottom_at": "zone-boundary point k = (1, 0, 0)", "least_direct_gap_eV": 3.38, "band_gap_with_spin_orbit_eV": 3.36, "sizes_of_the_largest_moments_within_atomic_spheres_μB": {"Mn": 3.28}}, "structure": {"cell": {"a": 9.336, "b": 7.719, "c": 8.394}, "sites": [["Tl", "8g", 0.2112, 0.293, 0.25], ["Mn", "4a", 0, 0, 0], ["O", "4c", 0, 0.5426, 0.25], ["H", "8f", 0, 0.3816, 0.6565], ["F", "4c", 0, -0.0048, 0.25], ["F", "8e", 0.1988, 0, 0], ["F", "8f", 0, 0.243, 0.005]], "relaxed_in": "r²SCAN+U+rVV10 (U = 1.7 eV on Mn)", "starting_structure": "a calculated one from the Materials Project"}, "ground_state": {"method": "r²SCAN+U+rVV10", "program": "dft", "energy_above_hull_meV_per_atom": 0, "band_gap_eV": 2.08, "band_gap_with_spin_orbit_eV": 2.06, "magnetic_order": "antiferromagnetic"}, "notes_on_the_results": {"notes": ["The gap with spin–orbit coupling is HSE06's, less the 0.02 eV that the coupling takes from the gap in r²SCAN+U+rVV10 on this structure."]}, "run_times": {"this_property": ["HSE06 single point (22 atoms, 32 k-points, spin-polarised): 46 s on 16 vCPUs (AMD EPYC)."]}}